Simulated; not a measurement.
{"formula": "Sr2RhIrGe2", "space_group": "Ibam", "property": "one free layer's structure and bands, and the energy to peel it off the crystal", "method": {"name": "r²SCAN+rVV10", "program": "dft", "known_error": "Layers with moments or a Hubbard U are all but untested against measurement, and in our tests of r²SCAN+rVV10 on others its exfoliation energies lay within the wide scatter of measurements for three crystals and 35% under the one measurement for a fourth, and of gapless layers only graphene has been compared, whose work function it put 0.3 eV too low."}, "notes": ["The layer's values leave out spin–orbit coupling.", "r²SCAN can give a metal moments that the real one lacks, so the layer's may be false, and so may the bands that it has with them.", "The layer was relaxed with about 14 Å of vacuum between its images, keeping its symmetry, and wasn't tested for distortions or unstable vibrations. Its cell is converged to about 0.3% by its stress, with any steps made between relaxations in fixed cells.", "The space group and the ground state are the bulk crystal's, as are the sizes of the errors in the later notes, though their warnings about the method hold for the layer too."], "caution": "Some of these results are doubtful; see the notes after them.", "values": {"exfoliation_energy_meV_per_Å2": 53.6, "exfoliation_energy_meV_per_atom": 154, "layer_band_gap_eV": 0.0, "layer_states_at_fermi_level_per_eV_per_atom": 0.82, "layer_work_function_eV": 2.75, "layer_magnetic_order": "ferromagnetic", "layer_net_moment_μB_per_formula_unit": 0.92, "layer_thickness_between_outermost_nuclei_Å": 5.12, "layer_strain_when_freed_percent": 0.0, "layer_spacing_in_the_crystal_Å": 8.49, "shortest_contact_between_layers_Å": 4.39}, "structure": {"free_layer": {"layer_group_in_its_standard_setting": "pmaa", "cell": {"a": 5.874, "b": 5.876, "gamma": 90.0}, "columns": ["element", "x", "y", "height_Å"], "atoms": [["Sr", 0.0, 0.2496, -2.559], ["Sr", 0.5, 0.7504, -2.559], ["Sr", 0.0, 0.7504, 2.559], ["Sr", 0.5, 0.2496, 2.559], ["Rh", 0.25, 0.0, 0.0], ["Rh", 0.75, 0.0, 0.0], ["Ir", 0.25, 0.5, 0.0], ["Ir", 0.75, 0.5, 0.0], ["Ge", 0.0, 0.7493, -1.34], ["Ge", 0.5, 0.2507, -1.34], ["Ge", 0.0, 0.2507, 1.34], ["Ge", 0.5, 0.7493, 1.34]], "relaxed_in": "r²SCAN+rVV10"}, "bulk_crystal": {"cell": {"a": 5.876, "b": 16.982, "c": 5.874}, "sites": [["Sr", "8j", 0.2492, 0.1539, 0], ["Rh", "4a", 0, 0, 0.25], ["Ir", "4b", 0.5, 0, 0.25], ["Ge", "8j", 0.2494, 0.4218, 0]], "relaxed_in": "r²SCAN+rVV10", "starting_structure": "a calculated one from the Alexandria database"}}, "ground_state": {"method": "r²SCAN+rVV10", "program": "dft", "energy_above_hull_meV_per_atom": 13, "magnetic_order": "none"}, "notes_on_the_results": {"notes": ["Those differ slightly, which adds to the error of any difference between the runs, and can by itself fail a check.", "Unlike the crystal, the free layer has moments, from a start with parallel spins, which alone was tried.", "The shortest contact between the crystal's layers is Sr–Sr, which may be partly a chemical bond, unlike those in the van der Waals crystals of our tests."]}, "run_times": {"this_property": ["r²SCAN+rVV10 single point, 5 runs (12 atoms, 800 k-points): 51 to 64 s each on 16 vCPUs (AMD EPYC), summing to 4.8 min.", "r²SCAN+rVV10 single point, 4 runs (12 atoms, 100 k-points, cell with vacuum): from 28 s to 1.7 min (spin-polarised) on 16 vCPUs (AMD EPYC), summing to 5.4 min.", "r²SCAN+rVV10 relaxation in a fixed cell, 3 runs (12 atoms, 100 k-points, spin-polarised, cell with vacuum): from 3.7 min (4 steps) to 5.7 min (5 steps) on 16 vCPUs (AMD EPYC), summing to 14 min.", "r²SCAN+rVV10 single point with band energies (12 atoms, 100 k-points, bands at 96 k-points, spin-polarised, cell with vacuum): 2.5 min on 16 vCPUs (AMD EPYC).", "Together these used 7.0 vCPU-hours."]}}